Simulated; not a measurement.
{"formula": "Y2PoO2", "space_group": "I4/mmm", "property": "spin–orbit splittings at the band edges", "method": {"name": "r²SCAN with spin–orbit coupling", "program": "dft", "known_error": "In our tests on 11 semiconductors with no atom heavier than tellurium, r²SCAN's split-off energies were typically 5% under the measured ones (in Carrier and Wei, arXiv:cond-mat/0403409), while its gaps are usually too narrow, and its spin splittings have had only one test against measurement (Sakano et al., arXiv:1205.3005)."}, "notes": ["The bands, and so the gap, were made self-consistent with spin–orbit coupling, with no atom moved.", "The crystal has an inversion, which with time reversal keeps every level twofold, so no band's spins are split.", "Coordinates of k are in the reciprocal axes of the conventional cell.", "The remaining notes are on the crystal's structure and ground state.", "Rough estimates, from structures that learned potentials relaxed, put some other structures of this formula higher, and DFT didn't calculate them.", "Nearly all the compounds of Po from which the hull is built are copies of like elements' compounds, so a missing competing phase is likelier than usual.", "Without spin–orbit coupling, the gap in r²SCAN of a compound of Pb, Bi or Po can be far wider than the real one, as it is in PbTe and Bi₂Te₃.", "With spin–orbit coupling a gap in r²SCAN is usually too narrow, so it needn't be nearer the real one than the gap without."], "structure": {"cell": {"a": 3.963, "c": 12.638}, "sites": [["Y", "4e", 0, 0, 0.3341], ["Po", "2a", 0, 0, 0], ["O", "4d", 0, 0.5, 0.25]], "relaxed_in": "r²SCAN", "starting_structure": "a guess, made by putting other elements into another crystal's structure, with its cell estimated from like compounds, by learned potentials and a fit to DFT's volumes"}, "values": {"r²SCAN_gap_without_the_coupling_eV": 1.07, "r²SCAN_gap_with_the_coupling_eV": 0.87, "valence_top_at": "Γ", "conduction_bottom_at": "zone-boundary point k = (0.5, 0.5, 0)", "valence_spin_splitting_meV": 0, "valence_spin_splitting_coefficient_α_eV_Å": 0, "conduction_spin_splitting_meV": 0, "conduction_spin_splitting_coefficient_α_eV_Å": 0}, "ground_state": {"method": "r²SCAN", "program": "dft", "energy_above_hull_meV_per_atom": 0, "magnetic_order": "none"}, "notes_on_the_results": {"notes": ["Without the coupling, neither edge is a threefold level that lies clear of the other bands, so no split-off energy is given."]}, "run_times": {"this_property": ["r²SCAN+SOC single point with band energies (5 atoms, 100 k-points, with a search for the band edges over many further k-points): 25 s on 16 vCPUs (Intel Xeon)."]}}